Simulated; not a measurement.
{"formula": "Ba3Ga4Ge2", "space_group": "C2/m", "property": "plasma frequency and Fermi velocity", "method": {"name": "r²SCAN", "program": "The DFT code and BoltzTraP2 26.3.1", "known_error": "In our tests on 28 metals, its plasma frequencies missed the measured ones by 13% in the median and were mostly too high, most of all in the magnets Fe and FeSn, at 1.7 and 2.6 times the measured."}, "notes": ["BoltzTraP2 interpolated the bands from 224 irreducible k-points. The sums over the Fermi surface are at 300 K, without spin–orbit coupling. The plasma frequency is Drude's, unscreened. All electrons are taken to have one mean free path λ, which isn't calculated. Correlations that make electrons heavier are left out."], "values": {"plasma_frequency_eV": 2.3, "rms_fermi_velocity_1e5_m_per_s": 3.79, "resistivity_times_mean_free_path_1e-16_ohm_m2": 37.5, "lowest_plasma_frequency_eV": 1.72, "highest_plasma_frequency_eV": 2.8, "resistivity_times_mean_free_path_along_best_axis_1e-16_ohm_m2": 25.3, "resistivity_times_mean_free_path_along_worst_axis_1e-16_ohm_m2": 63.6}, "structure": {"cell": {"a": 12.732, "b": 4.365, "c": 9.119, "beta": 92.16}, "sites": [["Ba", "2a", 0, 0, 0], ["Ba", "4i", 0.3296, 0, 0.3346], ["Ga", "4i", 0.0498, 0, 0.3865], ["Ga", "4i", 0.2722, 0, 0.9448], ["Ge", "4i", 0.387, 0, 0.7224]], "relaxed_in": "r²SCAN", "starting_structure": "a calculated one from the Alexandria database"}, "ground_state": {"method": "r²SCAN", "program": "dft", "energy_above_hull_meV_per_atom": 0, "magnetic_order": "none"}, "notes_on_the_results": {"notes": ["The plasma frequency is 2.80 eV along b, 2.25 at 13° from [10−1] and 1.72 at 22° from the normal to the ab plane, with a root mean square of 2.30. On their own k-mesh, these sums have 0.40 states per eV and atom at the Fermi level.", "The resistivity times λ is 25.3 × 10⁻¹⁶ Ω m² along b, 40.6 at 8° from [10−1] and 63.6 at 26° from [101], with a harmonic mean of 37.5."]}, "run_times": {"this_property": ["r²SCAN single point with band energies, 3 runs (9 atoms, 162 k-points): from 12 s (bands at 85 k-points) to 22 s (bands at 320 k-points) on 16 vCPUs (AMD EPYC), summing to 49 s.", "BoltzTraP2, band interpolation and Boltzmann transport, 2 runs (9 atoms): 3 s (5 bands, 85 irreducible k-points) and 3 s (6 bands, 224 irreducible k-points) on 4 vCPUs (Intel Xeon).", "Together these used 13 vCPU-minutes."]}}